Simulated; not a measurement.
{"formula": "BaSr4Ca3", "space_group": "P4/nmm", "property": "Bader charges", "method": {"name": "r²SCAN, with Bader's analysis of the density", "program": "our DFT code", "known_error": "In our tests on over 100 crystals, our DFT code's and VASP's mean charges of an element differed by 0.01 e in the median, and by about 0.3 e at most, in perchlorates, where our DFT code's match a calculation with all the electrons."}, "notes": ["Sites are numbered by element in the order of the structure's list, and are given only where an element's atoms differ by 0.05 e or more.", "A Bader charge is not an oxidation state: in a salt it's usually smaller, and in an alloy it also counts how the atoms share the space.", "Our own script averages the atoms' charges, and gives any maximum of the density on a bond between two like atoms of a non-metal or metalloid to those atoms.", "Electrons between the atoms, as in an electride, count as an atom's unless the density has a maximum there."], "caution": "The crystal's structure or ground state is in some doubt; see the notes after the results.", "values": {"mean_charges_e": {"Ba": 0.39, "Sr": 0.4, "Ca": -0.66}, "charges_of_unlike_sites_e": {"Sr1": 0.37, "Sr2": 0.43, "Ca1": -0.27, "Ca2": -0.86}, "mean_basin_volumes_Å3": {"Ba": 48.6, "Sr": 45.7, "Ca": 62.1}}, "structure": {"origin_choice": 2, "cell": {"a": 9.355, "c": 9.547}, "sites": [["Ba", "2c", 0.25, 0.25, 0.2657], ["Sr", "4d", 0, 0, 0], ["Sr", "4f", 0.75, 0.25, 0.265], ["Ca", "2c", 0.25, 0.25, 0.734], ["Ca", "4e", 0, 0, 0.5]], "relaxed_in": "r²SCAN", "starting_structure": "a calculated one from the Alexandria database"}, "ground_state": {"method": "r²SCAN", "program": "our DFT code", "energy_above_hull_meV_per_atom": 22, "magnetic_order": "none", "kind_of_order_is_decided_in_this_method": false}, "notes_on_the_results": {"notes": ["The remaining notes are on the crystal's structure and ground state.", "The crystal's relaxation moved far from the starting structure.", "The crystal's relaxation began in space group Pmmn with 16 atoms in the primitive cell, and ended within 0.03 Å of the higher symmetry of space group P4/nmm.", "The magnetic order is undecided, since the runs disagree on how the lowest states rank. No moments are counted, by the atomic spheres and the net moment, but the run that gives the ground state's energy is spin-polarised, which the real crystal may not be. Its spin density's absolute value adds up to 0.43 μB per atom. Other results here may be for a state without spin.", "In the search of magnetic orders, one start lost its moments as it relaxed, and ended about 13 meV per atom below the ground state that is given, in another structure. So the crystal has a lower form.", "One run lost its moments, probably by going astray, so a state with moments probably lies lower."]}, "run_times": {"this_property": ["Our DFT code, r²SCAN single point with Bader charges (16 atoms, 120 k-points, spin-polarised): 7.4 min on 16 vCPUs (Intel Xeon)."]}}